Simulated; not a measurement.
{"molecule": "GeH2(tBu)", "what": "The cross section and rate for the ionisation of (tert-butyl)dihydridogermanium by electrons, with its polarisability, in the gas", "formula": "C4H11Ge", "ligands": {"tBu": "tert-butyl"}, "about": "Each species is calculated as one molecule in vacuum, in its lowest form found. Molecules are chosen to fill series, and some have never been made.", "series": ["The ions of MH2(tBu), in the gas", "The ions of GeH2X, in the gas"], "method": {"structure": "The lowest form found of the neutral, a doublet, from starts that the learned potential OrbMol-v2 proposed. It was relaxed in ωB97X-D3(BJ), in PySCF.", "cross_section": "The binary-encounter-Bethe (BEB) model of Kim and Rudd (Phys. Rev. A 50, 3954), a formula with no fitted constant, on the binding and kinetic energies of Hartree–Fock orbitals from PySCF 2.15.1. Those are in def2-TZVP. The level with the largest share (96%) of the orbital that ωB97X-D3(BJ)'s ion lacks is moved to ωB97M-V's vertical ionisation energy, as is any that lies above that, and the others keep Hartree–Fock's energies, which are often too deep. The rates depend strongly on those levels, so they're rougher than the peak. It's the total over all the ions that a collision gives, but leaves out excitation followed by autoionisation. Orbitals of like energies are listed together. Atoms beyond Ne have that basis uncontracted, and SBKJC core potentials, after Huo and Kim (Chem. Phys. Lett. 319, 576). Ionisation from those cores is left out.", "on_G₀W₀'s_levels": "The same sum, on ωB97X-D3(BJ)'s orbitals in that basis, with their binding energies from PySCF's G₀W₀ (density-fitted, by analytic continuation), and with no level moved. Each estimates a band of the photoelectron spectrum, without spin–orbit coupling, though beyond about 20 eV a real band often breaks up into satellites. Levels that DFT puts deeper than 40 eV only keep DFT's energies, and are marked so. A level's make-up is Löwdin's, in the free atoms' orbitals. Each spin has levels of its own, which only roughly stand for the ion's multiplets.", "dipole_and_polarisability": "ωB97M-V without its VV10 term, in PySCF, with all electrons in x2c-TZVPPall and diffuse functions. The polarisability is the electronic part alone, from the dipole in small static fields."}, "checks_against_measurements": ["On 13 measured peak cross sections of main-group molecules (etchants, CO2 and halides of Si, Ga, Ge and Sn), BEB on Hartree–Fock's levels is off by a mean of 1.54 Å² (20.6%), and it misses the limits that were set beforehand (20% in values, 50% in their differences, and 85% of those with the right sign). Its mean signed error is -9.8%, and its largest is 3.71 Å². Its differences between related molecules are 38% off, and 10 of the 11 that are clearly not zero have the right sign. On those 13, BEB on G₀W₀'s levels is off by 22.7%, and misses the limits too. On 7 more (alcohols, oxides of nitrogen and C2H2), which are too few to judge, the two are off by 12.5% and 20.6%, or 16.1% and 19.5% with a rough value for SiMe4.", "The rates, and the cross sections away from the peak, aren't checked.", "On 240 measured photoelectron bands up to 20 eV, of 50 small closed-shell molecules with no metal (matched in order), G₀W₀ is off by a mean of 0.24 eV (1.6%) and at most 1.0 eV, which passes the limit of 3% that was set beforehand. On 58 measured first bands of closed shells, many with heavy atoms, G₀W₀ is off by a mean of 0.15 eV (1.3%) and at most 0.5 eV, which passes the limit of 3% that was set beforehand. Radicals' aren't checked.", "On 16 measured polarisabilities (of hydrides, halides, three metallocenes and OsO4), ωB97M-V is off by a mean of 0.31 Å³ (3.6%), which passes the limit of 6% that was set beforehand, as do its trends. It had no case like this one, so this counts as unchecked."], "vertical_ionisation_energy_eV": {"ωB97M-V": 7.76, "PBE0-D3(BJ)": 7.78, "r²SCAN-D4": 7.86, "B2GP-PLYP-D3(BJ)": 7.75, "CCSD(T)": 7.82}, "Hartree–Fock_orbitals_[binding_eV,kinetic_eV,electrons]": [[8.5, 15.6, 1, "moved to the ionisation energy"], [10.4, 26.0, 1], [10.8, 24.6, 1], [12.1, 15.5, 1], [12.5, 17.0, 1], [12.9, 33.3, 4], [14.1, 28.3, 2], [14.7, 26.4, 4], [15.9, 20.4, 1], [16.3, 24.6, 5], [18.3, 19.4, 1], [19.0, 22.4, 1], [20.7, 29.1, 1], [21.2, 24.2, 1], [25.4, 34.7, 4], [29.5, 33.9, 2], [305.5, 435.9, 8]], "BEB_cross_section_Å²": {"8 eV": 0.0433, "10 eV": 0.413, "12 eV": 0.921, "15 eV": 2.36, "20 eV": 5.74, "30 eV": 10.6, "50 eV": 14.4, "70 eV": 15.0, "100 eV": 14.3, "200 eV": 11.1, "500 eV": 6.34, "1000 eV": 3.8}, "its_peak": {"eV": 68, "Å²": 15.0}, "BEB_rate_coefficient_for_Maxwellian_electrons_m³_per_s": {"kT = 2 eV": {"value": 5.7e-16, "with_the_methods'_highest_and_lowest_ionisation_energies": [5.5e-16, 5.8e-16]}, "kT = 3 eV": {"value": 3.7e-15, "with_the_methods'_highest_and_lowest_ionisation_energies": [3.6e-15, 3.7e-15]}, "kT = 5 eV": {"value": 2.2e-14, "with_the_methods'_highest_and_lowest_ionisation_energies": [2.2e-14, 2.2e-14]}, "kT = 10 eV": {"value": 1.1e-13, "with_the_methods'_highest_and_lowest_ionisation_energies": [1.1e-13, 1.1e-13]}}, "on_G₀W₀'s_levels": {"G₀W₀_levels_[binding_eV,kinetic_eV,electrons,make-up]": [[8.0, 15.7, 1, "74% Ge 4p"], [10.0, 26.4, 1, "45% C 2p, 27% H 1s"], [10.3, 25.6, 1, "42% C 2p, 29% H 1s"], [11.6, 16.5, 1, "56% H 1s, 35% Ge 4p"], [11.9, 18.9, 1, "51% H 1s, 30% Ge 4p"], [12.1, 33.4, 4, "70% C 2p, 26% H 1s"], [13.3, 29.0, 2, "57% C 2p, 42% H 1s"], [13.9, 26.8, 4, "60% C 2p, 36% H 1s"], [15.0, 22.1, 1, "46% C 2p, 35% H 1s"], [15.2, 25.0, 5, "62% C 2p, 29% H 1s"], [16.9, 23.2, 1, "38% C 2p, 30% H 1s"], [17.3, 26.2, 1, "34% C 2p, 30% H 1s"], [18.6, 25.5, 1, "33% C 2p, 24% H 1s"], [18.9, 21.6, 1, "30% C 2p, 28% Ge 4s"], [22.4, 35.5, 4, "48% C 2s, 33% H 1s"], [25.4, 34.5, 2, "64% C 2s"], [279.6, 435.5, 8, "99% C 1s", "DFT's"]], "BEB_cross_section_Å²": {"10 eV": 0.34, "12 eV": 0.946, "15 eV": 2.81, "20 eV": 6.76, "30 eV": 12.2, "50 eV": 16.0, "70 eV": 16.5, "100 eV": 15.7, "200 eV": 12.0, "500 eV": 6.85, "1000 eV": 4.1}, "its_peak": {"eV": 66, "Å²": 16.5}, "BEB_rate_coefficient_for_Maxwellian_electrons_m³_per_s": {"kT = 2 eV": 6e-16, "kT = 3 eV": 4.2e-15, "kT = 5 eV": 2.5e-14, "kT = 10 eV": 1.2e-13}, "agreement": "Its first level, at 8.01 eV, is 3% above ωB97M-V's vertical ionisation energy. Its peak is 10% above that on Hartree–Fock's levels, and its rate at kT = 3 eV is 12% above theirs."}, "in_ωB97M-V": {"dipole_moment_D": 0.99, "mean_polarisability_Å³": 13.1}, "atoms_in_ωB97X-D3(BJ)_Å": "Ge 0.000 0.000 0.000; H 1.046 0.387 -1.078; H 0.195 0.914 1.238; C 1.637 -2.062 1.071; C 0.216 -1.902 0.512; C 0.031 -2.785 -0.726; C -0.818 -2.259 1.587; H 1.809 -3.112 1.373; H 2.402 -1.803 0.321; H 1.802 -1.429 1.958; H 0.752 -2.527 -1.519; H 0.187 -3.848 -0.466; H -0.983 -2.688 -1.146; H -0.715 -1.617 2.477; H -1.848 -2.152 1.210; H -0.686 -3.306 1.913", "run_times": ["ωB97X-D3(BJ) relaxations of a neutral species, with its vibrations, and its single points in four functionals and with spin–orbit coupling, and its ions at that structure, its Hartree–Fock orbitals and its dipole in small fields, in PySCF (16 atoms): 538 s on 8 vCPUs (AMD EPYC).", "ωB97X-D3(BJ) single points of a neutral and its cation, with the neutral's Hartree–Fock orbitals and G0W0 levels, in PySCF (16 atoms): 133 s on 4 vCPUs (Intel Xeon)."]}